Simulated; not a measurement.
{"formula": "SiC", "space_group": "R3m", "property": "point defect", "of": {"defect": "P on C's site", "site": ["C", "3a", 0, 0, 0.131]}, "method": {"name": "r²SCAN supercell at one k-point, searched from several starting structures in PBEsol, corrected for its size, and set against HSE06's band edges", "program": "VASP 6.6.1, with our DFT code for the band edges and the permittivity, and pydefect 0.10.1 for the correction", "known_error": "Twenty donors' levels were 0.15 eV from measured ones on average, but the seven deeper than 0.1 eV were 0.4 off and the worst 1.4; formation energies were 0.5 eV off for Schottky and Frenkel pairs, nearly all in halides, and a like calculation of neutral oxygen vacancies was 0.8 eV off."}, "notes": ["The remaining notes are on the crystal's structure and ground state.", "The gap in r²SCAN is typically 20 to 30% too narrow, by our tests."], "caution": "Some of these results are doubtful; see the notes after them.", "structure": {"cell": {"a": 3.079, "c": 52.864}, "sites": [["Si", "3a", 0, 0, 0], ["Si", "3a", 0, 0, 0.0953], ["Si", "3a", 0, 0, 0.2381], ["Si", "3a", 0, 0, 0.381], ["Si", "3a", 0, 0, 0.5238], ["Si", "3a", 0, 0, 0.6191], ["Si", "3a", 0, 0, 0.8095], ["C", "3a", 0, 0, 0.0357], ["C", "3a", 0, 0, 0.131], ["C", "3a", 0, 0, 0.2739], ["C", "3a", 0, 0, 0.4168], ["C", "3a", 0, 0, 0.5595], ["C", "3a", 0, 0, 0.6548], ["C", "3a", 0, 0, 0.8453]], "relaxed_in": "r²SCAN", "starting_structure": "a calculated one from the Materials Project"}, "values": {"host_band_gap_eV": 2.74, "stable_charges": [1, 0], "transition_levels": [{"charges": "+1/0", "above_valence_band_eV": 2.67, "below_conduction_band_eV": 0.07, "kind": "shallow donor"}], "formation_energy_with_fermi_level_at_valence_band_top_eV": {"+1": 0.04, "0": 2.71}, "formation_energy_with_fermi_level_in_mid_gap_eV": 1.41, "growth_for_these_energies": {"favours_the_defect": "most", "chemical_potentials_from_elements_at_0_K_eV": {"P": -0.11, "C": -0.35}, "in_equilibrium_with": ["solid SiP from the Materials Project"]}}, "measured": ["Measured on SiC (4H, P63mc): defect level below the conduction band 54 meV (for P, donor, shallower of two levels).", "Measured on SiC (6H, P63mc): defect level below the conduction band 70 meV (for P, donor, one of two levels).", "Measured on SiC (4H, P63mc): defect level below the conduction band 93 meV (for P, 300 K, donor, cubic site).", "Measured on SiC (6H, P63mc): defect level below the conduction band 80 meV (for P, donor, hexagonal site).", "Measured on SiC (4H, P63mc): defect level below the conduction band 53 meV, or 0.053 eV (for P, donor, hexagonal site, electrical measurements)."], "ground_state": {"method": "r²SCAN", "program": "our DFT code", "energy_above_hull_meV_per_atom": 0, "magnetic_order": "none"}, "notes_on_the_results": {"notes": ["Charges from +1 to −1 were calculated, in a supercell of 126 atoms whose images lie 9.2 Å apart. There, at one mean-value k-point, away from Γ, VASP relaxed twelve defect structures with PBEsol, and then, with r²SCAN, the best at each charge that the defect held. A relaxation stops, often at its first step in the second functional, once it is predicted to gain under 4 meV more in the first or 8 meV in the second, and that gain is counted. One that runs out of steps may have up to 50 meV left. The size correction (after Kumagai and Oba) uses a static permittivity of 9.8 to 10.2 by axis. Of three sites it is on the one that is lowest at a charge of +1, by 0.06 and 0.09 eV in PBEsol. Its other charges were started only there, and on another site its levels may differ. Of the seven sites that C has, only three were calculated.", "Aligned by the mean electrostatic potential, HSE06's valence-band top lies 0.49 eV below r²SCAN's, and its conduction-band bottom 0.02 eV above r²SCAN's, whose gap is 2.22 eV with the supercell's settings. Unless it is said below, a deep level stays put while those edges move, so its depth changes by that edge's shift.", "The level (+1/0) is shallow: no deeper state of its electron was found by a search that began in PBEsol, and a hydrogen-like model with a calculated band mass of 0.5 free-electron masses binds it by roughly 0.069 eV.", "At a charge of +1, it has 4 Si at 2.13 Å, where C had 4 Si at 1.89 Å.", "At a charge of −1 the extra electrons spread widely from each of the search's usual starting structures that settled in PBEsol, whose conduction band lies too low. So four distorted starting structures were relaxed again at a k-point where that band lies 0.43 eV higher. None gave a settled structure with those electrons localised in the gap. A DX centre isn't ruled out.", "Only the nearest neighbours are listed, so longer bonds may be left out. HSE06 often makes so wide a gap too narrow, by a few tenths of an eV or, in the widest, by over 2 eV, so levels may lie further from one edge or both than is given, and one just inside the true gap may be missed. The edges' error also passes into the formation energies of charged states, and of those with a shallow or localised carrier."]}, "run_times": {"this_property": ["Our DFT code, r²SCAN single point (14 atoms, 64 k-points): 6 s on 4 vCPUs (AMD EPYC).", "Our DFT code, HSE06 single point with band energies (14 atoms, 64 k-points, bands at 1 k-point): 23 s on 16 vCPUs (AMD EPYC).", "Our DFT code, r²SCAN single point with band energies (14 atoms, 169 k-points, bands at 4 k-points): 10 s on 4 vCPUs (AMD EPYC).", "Our DFT code, r²SCAN DFPT Γ-point phonons, permittivity and Born charges with their ground state (14 atoms, 64 k-points, further k-points of its own for the field's response): 23 s on 16 vCPUs (AMD EPYC).", "pydefect, finite-size charge corrections, 11 runs: 2 to 3 s each on 4 vCPUs (AMD EPYC), summing to 31 s.", "Its runs, timed or not, include those on the perfect crystal, and any on an element, but not those behind its hull of competing phases."]}}